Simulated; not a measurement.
{"reaction": "InMe2(NEt2) → InHMe2 + EtN=CHMe", "what": "β-Hydride elimination from NEt2 in (diethylamido)dimethylindium, in the gas", "ligands": {"Me": "methyl", "NEt2": "diethylamido"}, "about": "Each species is calculated as one uncharged molecule in vacuum, in its lowest form found, whatever its form in a real solid, liquid or vapour. Molecules are chosen to fill series, and some have never been made.", "series": ["β-Hydride elimination from NEt2 in MMe2(NEt2), in the gas", "β-Hydride elimination from X in InMe2X, in the gas", "β-Hydride elimination from NEt2 in In(NEt2)Z2, in the gas"], "method": {"program": "The DFT code, in Gaussian basis sets, with all electrons and scalar relativity (X2C).", "structures": "Shapes, conformers and spins were searched with the learned potential OrbMol-v2. The lowest few of each spin were then relaxed in PBE0-D3(BJ), which also gave the harmonic vibrations. That used x2c-TZVPPall on C and H, and the energies' basis on other atoms.", "energies": "Single points on those structures, each with a search for lower electronic states, in x2c-TZVPPall (quadruple zeta from K on) with added diffuse functions, and with no counterpoise correction. Open shells are unrestricted, and so is a singlet where that lowers it. Each species has the spin that is lowest in ωB97M-V, which is the main method. ωB97M(2) is a double hybrid.", "CCSD(T)": "On restricted Hartree–Fock orbitals, in x2c-TZVPPall, plus MP2's change on going to x2c-QZVPPall with added diffuse functions. Hf to Hg instead have cc-pwCVTZ-PP and cc-pwCVQZ-PP, with core potentials. The valence is correlated, with any shells just under it, and the rest is frozen. It isn't extrapolated to a complete basis.", "thermal_terms": "An ideal gas at 1 bar, of rigid rotors with PBE0-D3(BJ)'s unscaled harmonic vibrations. The entropy of modes under about 100 cm⁻¹ is damped by Grimme's formula. Only one conformer counts, so entropies and free energies of floppy molecules are rough. All the methods share these terms, and the spin–orbit shift.", "charges_and_bond_orders": "Intrinsic charges and spin populations come from the DFT code's own form of intrinsic atomic orbitals, and bond orders are Wiberg–Mayer indices in similar orbitals.", "spin_orbit_coupling": "Its shift is that of self-consistent two-component PBE0, in a triple-zeta basis with spin–orbit core potentials on heavy atoms. A light degenerate radical has its first-order lowering instead, and a free F, Cl or Br atom has its hydride's shift plus that lowering (an atom's from the DFT code's built-in PBE atom)."}, "check_against_measurements": "This kind of step is unchecked, as the check had no such case. On 16 measured enthalpies of reductive elimination (of H2, CH4, SiH4 or a halogen, mostly from groups 13 and 14), ωB97M-V is off by a mean of 11 kJ/mol (3.7%), and passes the marks that were set beforehand.", "check_of_the_search": "Of 139 random reactions that were searched again, with 2.5 times the effort and other random starts, 0 of 263 species and 2 of 32 saddles came out over 4 kJ/mol lower. The largest fall in a barrier was 41 kJ/mol (13%). The reaction enthalpies moved by a mean of 0.1 kJ/mol (0.04%). That leaves out 1 whose repeat hadn't ended.", "products_less_reactants": {"enthalpy_at_298_K_kJ_per_mol": {"ωB97M-V": 87.6, "PBE0-D3(BJ)": 95.5, "r²SCAN-D4": 91.0, "ωB97M(2)": 94.0, "CCSD(T)": 95.3}, "agreement": "The 5 values agree on its sign. They span 8 kJ/mol, or 9% of ωB97M-V's.", "its_parts_kJ_per_mol": {"ωB97M-V electronic energy": 107.8, "spin–orbit shift": -0.2, "PBE0-D3(BJ) zero-point energy": -20.8, "heating to 298 K": 0.7}, "PBE0-D3(BJ)_entropy_at_298_K_J_per_mol_K": 181, "ωB97M-V_Gibbs_energy_at_1_bar_kJ_per_mol": {"298 K": 34, "500 K": -6, "700 K": -46}, "D3(BJ)_dispersion's_part_of_PBE0's_value_kJ_per_mol": 16.4}, "barrier": {"path": "One step, in the reactant's spin, in which a hydrogen moves from the ligand's β carbon to the centre, through a four-membered ring. No other mechanism was searched, and one may be faster.", "search": "It's the lowest found in 24 tries with the learned potential OrbMol-v2, refined in PBE0-D3(BJ). Only the potential's own saddle, which lies close by, was followed downhill to both sides.", "check_against_measurements": "This reaction counts as unchecked, as the check had too few cases like it. A check on 9 measured activation energies (of β-hydride elimination from alkyls of B, Al and Ga, and of the decay of SiH4, Si2H6 and GeH4) missed its marks, as only 5 gave a saddle in PBE0. With ωB97M-V added for such saddles, 9 of the same cases give one, and ωB97M-V is off by a mean of 10 kJ/mol (6.3%), and most on Si2H6, whose saddle lies under its products. Its changes between like molecules are 83% off, and too few are clear for a verdict.", "from_the_separate_reactants_to_the_saddle_without_tunnelling": {"enthalpy_at_298_K_kJ_per_mol": {"ωB97M-V": 121.9, "PBE0-D3(BJ)": 119.9, "r²SCAN-D4": 106.3, "ωB97M(2)": 124.6, "CCSD(T)": 124.1}, "agreement": "The 5 values agree on its sign. They span 18 kJ/mol, or 15% of ωB97M-V's.", "its_parts_kJ_per_mol": {"ωB97M-V electronic energy": 138.4, "spin–orbit shift": 0.1, "PBE0-D3(BJ) zero-point energy": -14.3, "heating to 298 K": -2.3}, "PBE0-D3(BJ)_entropy_at_298_K_J_per_mol_K": -15, "ωB97M-V_Gibbs_energy_at_1_bar_kJ_per_mol": {"298 K": 126, "500 K": 127, "700 K": 126}, "D3(BJ)_dispersion's_part_of_PBE0's_value_kJ_per_mol": -2.7}, "saddle_in_PBE0-D3(BJ)": {"imaginary_wavenumber_cm⁻¹": 716, "breaking": [{"bond": "C–H", "length_Å": 1.684, "order": 0.3}, {"bond": "In–N", "length_Å": 2.313, "order": 0.43}], "forming": [{"bond": "In–H", "length_Å": 1.904, "order": 0.49}], "moving_hydrogen's_intrinsic_charge_e": -0.17, "centre's_intrinsic_charge_e": 0.86, "atoms_Å": "In 0.000 0.000 0.000; C 0.713 2.024 0.072; H 1.429 2.204 -0.728; H 1.205 2.200 1.028; H -0.119 2.722 -0.027; C -1.643 -1.092 0.848; H -2.138 -0.495 1.614; H -2.362 -1.320 0.061; H -1.299 -2.022 1.298; C -0.196 1.441 -3.436; C 0.805 0.380 -3.039; N 0.183 -0.645 -2.214; C 1.020 -1.561 -1.736; C 0.497 -2.917 -1.377; H -1.041 0.988 -3.957; H -0.583 1.961 -2.557; H 0.260 2.183 -4.094; H 1.214 -0.090 -3.942; H 1.662 0.848 -2.527; H 1.523 -1.127 -0.189; H 2.063 -1.550 -2.071; H 0.413 -3.494 -2.303; H 1.168 -3.439 -0.696; H -0.497 -2.854 -0.936"}}, "rates": {"method": "Transition-state theory for this one path, with no tunnelling or recrossing. It's capped where the step or its reverse would outrun the collisions of hard spheres 5 Å across. It's the forward rate alone, in the high-pressure limit, so a small molecule at a reactor's pressure can be far slower, and a surface far faster. The rates aren't checked against measurements, and an error of 10 kJ/mol changes one 8-fold at 300 °C. The methods share their entropies, whose error can be tenfold too, and isn't in the spread.", "200 °C": {"log10_of_the_rate_per_s": {"ωB97M-V": -1.0, "PBE0-D3(BJ)": -0.8, "r²SCAN-D4": 0.7, "ωB97M(2)": -1.3, "CCSD(T)": -1.2}, "spread_across_methods_in_powers_of_ten": 2.0, "in_ωB97M-V": {"set_by": "the saddle", "ΔH_kJ_per_mol": 122, "log10_of_the_prefactor_of_exp(−ΔH/RT)_per_s": 12.4}}, "300 °C": {"log10_of_the_rate_per_s": {"ωB97M-V": 1.6, "PBE0-D3(BJ)": 1.7, "r²SCAN-D4": 3.0, "ωB97M(2)": 1.3, "CCSD(T)": 1.3}, "spread_across_methods_in_powers_of_ten": 1.7, "in_ωB97M-V": {"set_by": "the saddle", "ΔH_kJ_per_mol": 122, "log10_of_the_prefactor_of_exp(−ΔH/RT)_per_s": 12.6}}, "400 °C": {"log10_of_the_rate_per_s": {"ωB97M-V": 3.4, "PBE0-D3(BJ)": 3.5, "r²SCAN-D4": 4.6, "ωB97M(2)": 3.1, "CCSD(T)": 3.2}, "spread_across_methods_in_powers_of_ten": 1.4, "in_ωB97M-V": {"set_by": "the saddle", "ΔH_kJ_per_mol": 121, "log10_of_the_prefactor_of_exp(−ΔH/RT)_per_s": 12.8}}}, "species": [{"species": "InMe2(NEt2)", "name": "(diethylamido)dimethylindium", "formula": "C6H16InN", "spin": "singlet", "starts_relaxed": {"by the learned potential": 32, "by DFT, until clearly higher": 3}, "in_PBE0-D3(BJ)": {"bonds_to_the_centre": [{"ligand": "Me", "count": 2, "distances_Å": {"In–C": 2.149}, "bond_order": 0.86, "relaxed_force_constant_N_per_m": 193, "ligand's_intrinsic_charge_e": -0.31}, {"ligand": "NEt2", "count": 1, "distances_Å": {"In–N": 2.036}, "bond_order": 0.93, "relaxed_force_constant_N_per_m": 271, "ligand's_intrinsic_charge_e": -0.35}], "angles_degrees": {"C–In–C": [134], "C–In–N": [113]}, "centre's_charge_e": {"intrinsic": 0.96, "Bader": 1.31}, "dipole_moment_D": 0.67, "highest_filled_level_eV": -5.63, "orbital_gap_eV": 5.06, "zero_point_energy_kJ_per_mol": 548.3, "entropy_at_298_K_J_per_mol_K": 487, "strongest_harmonic_infrared_bands_[cm⁻¹,km/mol]": [[734, 75], [1223, 93], [2985, 126], [3112, 73], [3121, 77]], "atoms_Å": "In 0.000 0.000 0.000; C -1.294 -1.233 1.194; H -1.994 -1.765 0.548; H -1.857 -0.644 1.915; H -0.699 -1.974 1.731; C 0.443 2.103 -0.033; H -0.067 2.632 0.771; H 1.519 2.255 0.070; H 0.131 2.530 -0.987; C 3.445 -0.659 -1.866; C 1.995 -0.440 -2.283; N 1.031 -1.057 -1.402; C 0.856 -2.478 -1.593; C -0.020 -2.840 -2.786; H 3.626 -0.225 -0.880; H 3.688 -1.722 -1.812; H 4.133 -0.196 -2.578; H 1.804 0.638 -2.323; H 1.863 -0.798 -3.314; H 0.410 -2.908 -0.690; H 1.830 -2.977 -1.703; H 0.383 -2.435 -3.715; H -0.099 -3.924 -2.902; H -1.026 -2.434 -2.654"}}, {"species": "InHMe2", "name": "hydridodimethylindium", "formula": "C2H7In", "spin": "singlet", "starts_relaxed": {"by the learned potential": 16, "by DFT, until clearly higher": 1}, "in_PBE0-D3(BJ)": {"bonds_to_the_centre": [{"ligand": "H", "count": 1, "distances_Å": {"In–H": 1.738}, "bond_order": 0.9, "relaxed_force_constant_N_per_m": 178, "ligand's_intrinsic_charge_e": -0.2}, {"ligand": "Me", "count": 2, "distances_Å": {"In–C": 2.158}, "bond_order": 0.87, "relaxed_force_constant_N_per_m": 190, "ligand's_intrinsic_charge_e": -0.33}], "angles_degrees": {"C–In–C": [120], "C–In–H": [119, 121]}, "centre's_charge_e": {"intrinsic": 0.86, "Bader": 1.19}, "dipole_moment_D": 0.58, "highest_filled_level_eV": -7.2, "orbital_gap_eV": 5.99, "zero_point_energy_kJ_per_mol": 199.5, "entropy_at_298_K_J_per_mol_K": 337, "strongest_harmonic_infrared_bands_[cm⁻¹,km/mol]": [[330, 43], [450, 137], [707, 136], [740, 63], [1764, 290]], "atoms_Å": "In 0.000 0.000 0.000; H -0.787 -0.810 -1.321; C -1.087 1.377 1.258; H -1.017 1.059 2.300; H -0.637 2.370 1.189; H -2.137 1.447 0.980; C 2.093 -0.374 0.373; H 2.431 0.105 1.291; H 2.689 0.008 -0.460; H 2.279 -1.447 0.442"}}, {"species": "EtN=CHMe", "name": "N-ethylethanimine", "formula": "C4H9N", "smiles": "CC=NCC", "spin": "singlet"}], "run_times": ["search over shapes, conformers and spins, with the learned potential OrbMol-v2, 3 runs (10 to 24 atoms): 20 to 160 s each on 4 vCPUs (AMD EPYC).", "PBE0-D3(BJ) relaxations and vibrations, in the DFT code (24 atoms): 505 s on 8 vCPUs (AMD EPYC).", "single points in four functionals, with PBE0's charges and bond orders, in the DFT code, 2 runs (24 atoms): 224 s each on 8 vCPUs (AMD EPYC).", "PBE0-D3(BJ) relaxations and vibrations, in the DFT code, 2 runs (10 to 14 atoms): 23 to 87 s each on 4 vCPUs (AMD EPYC).", "single points in four functionals, with PBE0's charges and bond orders, in the DFT code, 2 runs (10 to 14 atoms): 47 to 69 s each on 4 vCPUs (AMD EPYC).", "PBE0 single points without and with spin–orbit coupling, in the DFT code, 2 runs (24 atoms): 19 to 23 s each on 8 vCPUs (AMD EPYC).", "CCSD(T) in a triple-zeta basis, and MP2 in a quadruple-zeta one, in the DFT code, 2 runs (24 atoms): 481 to 494 s each on 32 vCPUs (AMD EPYC).", "PBE0 single points without and with spin–orbit coupling, in the DFT code, 2 runs (10 to 14 atoms): 5 to 8 s each on 4 vCPUs (AMD EPYC).", "CCSD(T) in a triple-zeta basis, and MP2 in a quadruple-zeta one, in the DFT code (10 atoms): 32 s on 8 vCPUs (AMD EPYC).", "CCSD(T) in a triple-zeta basis, and MP2 in a quadruple-zeta one, in the DFT code (14 atoms): 19 s on 16 vCPUs (AMD EPYC).", "search for the saddle point, with the learned potential OrbMol-v2 (24 atoms): 520 s on 4 vCPUs (AMD EPYC).", "PBE0-D3(BJ) saddle search and vibrations, in the DFT code (24 atoms): 193 s on 8 vCPUs (AMD EPYC)."]}